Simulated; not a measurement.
{"formula": "YGa2BO6", "space_group": "C2/c", "property": "Seebeck coefficient against doping and temperature", "of": {"carriers": "electrons"}, "method": {"name": "Boltzmann equation at a constant relaxation time, on r²SCAN's bands with spin–orbit coupling", "program": "The DFT code and BoltzTraP2 26.3.1", "known_error": "In our only tests with gaps over 1 eV in r²SCAN, on three oxides and TiCoSb, whose gaps reach 2.2 eV, it fell short of all 14 measured coefficients, typically by a third."}, "notes": ["BoltzTraP2 interpolated the bands from 150 k-points that symmetry leaves distinct, and misses further points near the edges by about 2 meV.", "Each mass is that of one parabolic band with as many electrons and the same conductivity or Seebeck coefficient.", "The values without an axis are for grains of all orientations side by side. In so low a symmetry the axes are the conductivity's principal ones, which are found anew at each doping and temperature.", "While one sign of carrier conducts, the coefficient depends on how the relaxation time changes with energy, and not on its length. The second set of values has scattering in proportion to the density of states, which in doped crystals missed measurements by more, nearly always falling short, and sometimes had the wrong sign.", "The highest power factor is sought among the dopings of 10¹⁷ to 10²¹ per cm³ that give the coefficient the carriers' own sign, and leave the Fermi level within 0.5 eV of the gap.", "Doping only moves the Fermi level in the static crystal's bands, which is crude at 10²¹ per cm³. Phonon drag and polarons are left out, and whether the crystal can be so doped or so heated isn't calculated.", "The remaining notes are on the crystal's structure and ground state.", "The gap in r²SCAN is typically 20 to 30% too narrow, by our tests."], "caution": "Some of these results are doubtful; see the notes after them.", "structure": {"cell": {"a": 10.333, "b": 8.498, "c": 5.88, "beta": 117.74}, "sites": [["Y", "4e", 0, 0.1737, 0.25], ["Ga", "8f", 0.1984, 0.433, 0.1473], ["B", "4e", 0, 0.8221, 0.25], ["O", "8f", 0.0859, 0.2636, 0.9843], ["O", "8f", 0.0994, 0.0755, 0.6931], ["O", "8f", 0.1631, 0.4021, 0.4277]], "relaxed_in": "r²SCAN", "starting_structure": "a calculated one from the Alexandria database"}, "values": {"net_doping_per_cm3": [1e+18, 1e+19, 1e+20, 1e+21], "seebeck_coefficient_microvolt_per_K": {"300 K": [-396, -206, -65, null], "600 K": [-487, -291, -120, null], "900 K": [-541, -344, -162, null]}, "seebeck_coefficient_with_scattering_by_density_of_states_microvolt_per_K": {"300 K": [-345, -162, -40, null], "600 K": [-436, -242, -80, null], "900 K": [-488, -292, -115, null]}, "seebeck_coefficient_by_axis_microvolt_per_K": {"best conducting": {"300 K": [-396, -206, -65, null], "600 K": [-487, -292, -120, null], "900 K": [-541, -344, -162, null]}, "second": {"300 K": [-396, -206, -65, null], "600 K": [-486, -291, -120, null], "900 K": [-541, -344, -162, null]}, "third": {"300 K": [-396, -206, -65, null], "600 K": [-487, -291, -120, null], "900 K": [-541, -344, -162, null]}}, "conductivity_over_relaxation_time_1e18_per_ohm_m_s": {"300 K": [0.059, 0.58, 5.5, null], "600 K": [0.056, 0.56, 5.3, null], "900 K": [0.054, 0.54, 5.2, null]}, "conductivity_over_relaxation_time_by_axis_1e18_per_ohm_m_s": {"best conducting": {"300 K": [0.06, 0.6, 5.6, null], "600 K": [0.058, 0.57, 5.5, null], "900 K": [0.055, 0.55, 5.3, null]}, "second": {"300 K": [0.059, 0.59, 5.5, null], "600 K": [0.057, 0.57, 5.4, null], "900 K": [0.055, 0.54, 5.2, null]}, "third": {"300 K": [0.056, 0.56, 5.2, null], "600 K": [0.054, 0.54, 5.1, null], "900 K": [0.052, 0.52, 4.9, null]}}, "fermi_level_above_the_conduction_band_bottom_eV": {"300 K": [-0.05, 0.02, 0.16, null], "600 K": [-0.16, -0.04, 0.14, null], "900 K": [-0.29, -0.11, 0.12, null]}, "conductivity_mass_in_electron_masses": {"300 K": [0.48, 0.48, 0.52, null], "600 K": [0.5, 0.5, 0.53, null], "900 K": [0.52, 0.52, 0.55, null]}, "seebeck_mass_in_electron_masses": {"300 K": [0.47, 0.47, 0.48, null], "600 K": [0.47, 0.48, 0.48, null], "900 K": [0.48, 0.48, 0.49, null]}, "highest_power_factor_over_relaxation_time_1e10_W_per_m_K2_s": {"300 K": 2.8, "600 K": 7.7, "900 K": 14}, "doping_at_that_power_factor_per_cm3": {"300 K": 3e+19, "600 K": 8e+19, "900 K": 1e+20}, "seebeck_coefficient_at_that_power_factor_microvolt_per_K": {"300 K": -129, "600 K": -137, "900 K": -138}, "gap_of_these_bands_eV": 4.19}, "ground_state": {"method": "r²SCAN", "program": "dft", "energy_above_hull_meV_per_atom": 83, "magnetic_order": "none"}, "notes_on_the_results": {"notes": ["The bands have a gap of 4.19 eV, against a gap of 4.19 eV without spin–orbit coupling.", "Within 0.3 eV of their bottom, the conduction bands have minima at Γ (one valley).", "A null Seebeck coefficient at one doping is where the Fermi level would lie over 0.5 eV beyond the gap, which wasn't calculated."]}, "run_times": {"this_property": ["r²SCAN+SOC single point with band energies, 3 runs (20 atoms, 45 k-points): from 25 s (bands at 35 k-points) to 43 s (bands at 95 k-points) on 16 vCPUs (Intel Xeon), summing to 1.7 min.", "BoltzTraP2, band interpolation and Boltzmann transport (20 atoms, 13 bands, 150 irreducible k-points): 5 s on 4 vCPUs (AMD EPYC).", "BoltzTraP2, band interpolation and search for valleys (20 atoms, 13 bands, 150 irreducible k-points): 2 s on 4 vCPUs (AMD EPYC).", "Together these used 27 vCPU-minutes."]}}